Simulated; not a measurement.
{"formula": "Pb2(CN2)Cl2", "space_group": "C2/m", "property": "refractive index and optical absorption", "method": {"name": "r²SCAN with spin–orbit coupling, by independent particles, with the shift that would give HSE06's gap without the coupling, and without excitons, local fields or phonons", "program": "dft", "known_error": "In our tests it missed 15 measured gaps of compounds of Tl, Pb or Bi by 0.4 eV on average, mostly too low, and eight refractive indices were 4% too high."}, "notes": ["Each transition is smeared by 0.1 eV, which limits how well an onset is placed.", "Local fields, which are strong in a molecule or a molecular ion, would lower the index most along its bonds, and can halve the birefringence.", "In our tests on five halides of Tl or Pb, HSE06's gap with the coupling was 0.4 to 1.0 eV narrower than the measured one.", "The remaining notes are on the crystal's structure and ground state.", "Without spin–orbit coupling, the gap in r²SCAN of a halide of Tl or Pb is typically about 10% too narrow.", "With spin–orbit coupling a gap in r²SCAN is usually too narrow, so it needn't be nearer the real one than the gap without."], "structure": {"cell": {"a": 9.708, "b": 4.154, "c": 7.544, "beta": 97.94}, "sites": [["Pb", "4i", 0.3116, 0, 0.2236], ["C", "2a", 0, 0, 0], ["N", "4i", 0.119, 0, 0.9615], ["Cl", "4i", 0.3721, 0, 0.6614]], "relaxed_in": "r²SCAN", "starting_structure": "a calculated one, made by putting other elements into a structure from the Materials Project or the Crystallography Open Database and relaxing it with the learned potential PET-OMat"}, "values": {"refractive_index_at_long_wavelengths": 2.26, "electronic_permittivity": 5.13, "refractive_index_at_589_nm": 2.4, "refractive_index_at_589_nm_by_polarisation": {"at 19° from c": 2.19, "along b": 2.25, "at 11° from a": 2.73}, "birefringence_at_long_wavelengths": 0.45, "birefringence_at_589_nm": 0.54, "abbe_number": 12, "onset_of_direct_absorption_at_1_per_μm_eV": 3.23, "onset_above_band_gap_eV": 0.31, "onset_of_direct_absorption_at_10_per_μm_eV": 3.57, "direct_absorption_at_589_nm_per_μm": 0, "efficiency_of_an_ideal_solar_cell_0.5_μm_thick_by_direct_absorption_percent": 3.0}, "ground_state": {"method": "r²SCAN", "program": "dft", "energy_above_hull_meV_per_atom": 0, "magnetic_order": "none"}, "notes_on_the_results": {"notes": ["Every transition is moved up by 0.46 eV, which without the coupling would make the least direct gap 3.24 eV, as in HSE06. The coupling narrows r²SCAN's least direct gap by 0.32 eV, to 2.46 eV, which the shift makes 2.92 eV. It narrows r²SCAN's band gap by 0.33 eV, and the same change turns the 3.24 eV in HSE06 into 2.92 eV.", "Direct absorption that is under 1 per μm, but can still matter in a thick piece, begins at the least direct gap of 2.92 eV.", "Some polarisation reaches 1 per μm at 3.16 eV, and at 3.38 eV all of them do, a spread of 0.21 eV. The first polarisation lies at 22° from a and the last at 3° from c, 78° apart.", "Up to 10 eV, the mean ε₂, smoothed by 0.1 eV, has peaks of 4.5 at 3.9 eV, 6.5 at 4.6 eV, 7.7 at 5.3 eV and 6.3 at 6.2 eV.", "Sunlight (AM1.5G) offers 2.3 mA/cm² above the band gap of 2.92 eV, of which a film 500 nm thick on a mirror, with no reflection at its front, absorbs 1.3. With only the radiative loss of a perfect absorber with that gap, a film's efficiency would be 3.0%.", "Without the coupling, by the same functional and shift, absorption would reach 1 per μm at 3.92 eV, which is 0.68 eV above its band gap of 3.24 eV; the spread between polarisations would be 0.18 eV; the index at 589 nm would be 2.30; the Abbe number would be 16.3; a film's efficiency would be 0.5%."]}, "run_times": {"this_property": ["r²SCAN single point, 2 runs (7 atoms): 6 s (72 k-points) and 11 s (240 k-points) on 4 vCPUs (Intel Xeon).", "HSE06 single point with band energies (7 atoms, 81 k-points, bands at 6 k-points): 15 s on 16 vCPUs (Intel Xeon).", "r²SCAN+SOC single point with band energies (7 atoms, 72 k-points, with a search for the band edges over many further k-points): 8 s on 16 vCPUs (Intel Xeon).", "r²SCAN+SOC single point with independent-particle optics (7 atoms, 192 k-points, 5,184-point k-mesh for the optics, 116 bands): 6.4 min on 16 vCPUs (Intel Xeon).", "r²SCAN single point with independent-particle optics (7 atoms, 192 k-points, 5,184-point k-mesh for the optics, 58 bands): 66 s on 16 vCPUs (Intel Xeon).", "r²SCAN single point with independent-particle optics (7 atoms, 120 k-points, 60-point k-mesh for the optics, 58 bands, k·p interpolation between the k-points): 30 s on 4 vCPUs (Intel Xeon).", "Together these used 2.1 vCPU-hours."]}}